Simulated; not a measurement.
{"title": "On fluorinated α-Al₂O₃(0001), with 15.3 F per nm², CH₃COCl hands one Cl to one Al atom, and leaves with one of the surface's halogen atoms", "sort": "barrier of a ligand exchange", "process": "A model of a step in thermal atomic layer etching. Materials and reagents are varied systematically, so this pair needn't be a known or workable etch.", "equation": "F* + CH₃COCl → Cl* + CH₃COF", "notation": "A star marks what is bound to the surface. Each gas is the one written molecule, though some would condense or form dimers, as those of Al and Ga do strongly.", "surface": "fluorinated α-Al₂O₃(0001), with 15.3 F per nm². The reacting atom is one of the top Al atoms, chosen for its bonds to F. It starts with 3 O and 3 F as neighbours, of which no F is terminal. Only paths that hand the ligand to that atom were searched.", "series": [{"series": "On fluorides and fluorinated surfaces, CH₃COCl hands one Cl to a metal atom, and leaves with one of the surface's halogen atoms", "what_changes": "the surface", "here": "fluorinated α-Al₂O₃(0001), with 15.3 F per nm²"}, {"series": "On fluorinated α-Al₂O₃(0001), with 15.3 F per nm², a reagent hands one Cl to one Al atom, and leaves with one of the surface's halogen atoms", "what_changes": "the reagent", "here": "CH₃COCl"}], "method": {"slab": "The slab was cut from the bulk crystal, with 4 Al–O₃–Al layers, of which the lowest is held. Each outer Al and its three O were replaced by three F. Its back has the same ending, which is held too. For this record DFT relaxed all but the 28 held atoms of the slab's 126 (Al₄₂O₄₂F₄₂), in a periodic cell of 12.58 by 12.58 Å at 120° (1.37 nm²) that is 25 Å high.", "dft": "Plane-wave PAW DFT, with a cutoff of 570 eV (around which the plane waves fade out), the Γ point alone, Gaussian smearing of 0.02 eV and a dipole correction. Each gas is one molecule in a box, at the same cutoff. Structures were converged on r²SCAN+rVV10's own forces, to 0.03 eV/Å unless a doubt says otherwise, by our optimiser, in which a learned potential only chooses the next point. Each energy is then a single point with a search for lower electronic states, magnetic ones included. The values in HSE06-D3(BJ), rev-vdW-DF2, RPBE and ωB97M-V are such single points on r²SCAN+rVV10's structures, and not those methods' own minima or saddles. RPBE has no dispersion term, so can put a state that dispersion binds, as it does a large adsorbed molecule, far too high.", "search": "Paths were searched with the potential PET-MAD (PET-MAD-S 1.6, learned from r²SCAN without spin), with D3(BJ) added. From 16 choices of reacting atoms it relaxed 198 poses with the bonds half made, tried to climb from 28 of them to saddles, and drove the bonds from 20 other starts, and found 41 paths, repeats included. The choices were of these sorts: C goes to a bridging F of the same Al atom; C goes to a bridging F that isn't bonded to that Al atom. 5 of the lowest paths were then tried in DFT. The record gives one that runs downhill from the gas if there is one, and otherwise the lowest, preferring those without side reactions. Each saddle has a negative curvature in DFT, and was followed down on both sides. A lower path, or another reaction altogether, may exist. Any barrier between the gas and the path's start wasn't searched for in DFT. Where a path's products lie above its saddle, it was ranked mostly by their energy in the potential. The potential also searched for deeper bound states, from about 30 starts in which the ligand had already passed. In r²SCAN+rVV10, none had a rise to the products over 0.1 eV above the path's largest.", "zero_point_terms": "They are harmonic, from the vibrations of 19 atoms at and around the reacting bonds, with all the others held.", "warnings": "The optimiser's points go through the program's interface for dynamics, which can warn of a trajectory's energy whenever the search jumps to an unrelated structure. A real change of electronic state at a given structure shows against its single point, and is then listed as a doubt."}, "known_errors": ["This sort missed our check against the temperatures at which chlorosilanes begin to exchange Cl for F on fluoride powders, which tests only an order. Over 14 cases, the path's highest point over the free reagent in r²SCAN+rVV10 put 16 of 22 like pairs (73%) in the measured order, where the mark was 75% and chance gives 50%. No other reagent or sort of surface was tested. Si(CH₃)₄, which doesn't react, lay above SiCl₄ on 5 of the 5 fluorides that have both values, where the mark was 5 of 6. No single step's measured barrier was found.", "A search with twice the effort and another seed led DFT to a highest saddle or a product over 0.1 eV lower in 8 of 28 repeated cases (by up to 1.19 eV), and to another sort of outcome in 3. On bare oxides alone, it found a lower one in 4 of 7. A finer k-mesh changed 14 cases' energies by 0.003 eV on average (0.4% of their mean size), and by at most 0.01.", "Molecules and crystals passed our check of the changes between like cases, against measured or tabulated enthalpies, which include the vibrations that these energies lack. r²SCAN+rVV10's mean errors, with their shares of the enthalpies' mean size, were 0.17 eV (5%) for 19 sublimations of halides, 0.10 eV (9%) for 13 gaseous dimers and adducts, 0.31 eV (33%) for 9 gas reactions that each exchange two to four F for Cl (half of it from InF₃ alone) and 0.33 eV (35%) for 4 reactions that form gaseous acetylacetonates. In the first two groups its values mostly lie above the enthalpies. On r²SCAN+rVV10's structures the four shares were 4, 8, 50 and 52% in HSE06-D3(BJ); 11, 10, 39 and 46% in rev-vdW-DF2; 43, 42, 41 and 53% in RPBE; 4, 5, 35 and 24% in ωB97M-V.", "Energies are electronic ones, extrapolated to no smearing, with no zero-point, thermal or entropy terms and no spin–orbit coupling. They hold for this slab and coverage, and the slab's size wasn't varied for this case."], "doubts": ["Its metal atoms are sixfold, under a closed layer of bridging F, so it's probably far less reactive than a rough fluorinated surface.", "Some of these results are doubtful; see the notes after them."], "reacting_bonds": {"site_and_mechanism": "C goes to a bridging F of the same Al atom", "bonds_to_form": ["Cl129–Al104", "C127–F120"], "bonds_to_break": ["C127–Cl129"], "bonds_free_to_break_or_stay": ["F120–Al92", "F120–Al104"]}, "outcome": "One saddle was found on the path. The path's end lies 0.73 eV above the saddle, so the whole step needs more than its barrier. The step's largest rise is from the path's start to the products apart. The path goes by way of an ion pair: in intermediate 1, C₂H₃O is held as a cation, with a Bader charge of +0.9.", "values": [{"quantity": "barrier, for a part of the step", "definition": "The energy of the saddle less that of the path's start.", "eV": {"r²SCAN+rVV10": 1.71, "HSE06-D3(BJ)": 1.89, "rev-vdW-DF2": 1.62, "RPBE": 1.76, "ωB97M-V": 1.63}, "agreement": "The slab's 4 methods with dispersion span 0.27 eV, or 16% of r²SCAN+rVV10's value.", "zero_point_term_to_add_eV": {"r²SCAN+rVV10": -0.04}}, {"quantity": "saddle's energy from the gas, for a part of the step", "definition": "The energy of the saddle less that of the reactants apart. It's negative where the saddle lies below the gas's level.", "eV": {"r²SCAN+rVV10": 1.42, "HSE06-D3(BJ)": 1.57, "rev-vdW-DF2": 1.37, "RPBE": 1.9, "ωB97M-V": 1.33}, "agreement": "The slab's 4 methods with dispersion agree on the sign, and span 0.24 eV, or 17% of r²SCAN+rVV10's value. RPBE, without dispersion, has the same sign as r²SCAN+rVV10.", "zero_point_term_to_add_eV": {"r²SCAN+rVV10": -0.02}}, {"quantity": "largest rise", "definition": "Each method's own largest rise from one state to a later one, between the reactants and the products, among the states that it calculated. In r²SCAN+rVV10 it's from the path's start to the products apart.", "eV": {"r²SCAN+rVV10": 2.99, "HSE06-D3(BJ)": 2.87, "rev-vdW-DF2": 2.64, "RPBE": 2.04, "ωB97M-V": 2.82}, "agreement": "The slab's 4 methods with dispersion span 0.35 eV, or 12% of r²SCAN+rVV10's value.", "zero_point_term_to_add_eV": {"r²SCAN+rVV10": -0.03}}, {"quantity": "adsorption energy", "definition": "The energy of the path's start less that of the reactants apart. It's negative where the gas binds, before it reacts. Only places near the reacting sites were searched.", "eV": {"r²SCAN+rVV10": -0.29, "HSE06-D3(BJ)": -0.33, "rev-vdW-DF2": -0.25, "RPBE": 0.14, "ωB97M-V": -0.3}, "agreement": "The slab's 4 methods with dispersion agree on the sign, and span 0.08 eV, or 28% of r²SCAN+rVV10's value. RPBE, without dispersion, has the opposite sign to r²SCAN+rVV10.", "zero_point_term_to_add_eV": {"r²SCAN+rVV10": 0.02}}, {"quantity": "reaction energy", "definition": "The energy of the products apart less that of the reactants apart. It's negative where the step releases energy. The surface after was relaxed from this path's end, and may not be in its lowest form.", "eV": {"r²SCAN+rVV10": 2.7, "HSE06-D3(BJ)": 2.54, "rev-vdW-DF2": 2.39, "RPBE": 1.84, "ωB97M-V": 2.52}, "agreement": "The slab's 4 methods with dispersion agree on the sign, and span 0.31 eV, or 11% of r²SCAN+rVV10's value. RPBE, without dispersion, has the same sign as r²SCAN+rVV10.", "zero_point_term_to_add_eV": {"r²SCAN+rVV10": -0.01}}, {"quantity": "reaction energy before anything leaves", "definition": "The energy of the path's end less that of the reactants apart.", "eV": {"r²SCAN+rVV10": 2.15, "HSE06-D3(BJ)": 2.11, "rev-vdW-DF2": 1.97, "RPBE": 2.04, "ωB97M-V": 1.99}, "agreement": "The slab's 4 methods with dispersion agree on the sign, and span 0.18 eV, or 8% of r²SCAN+rVV10's value. RPBE, without dispersion, has the same sign as r²SCAN+rVV10.", "zero_point_term_to_add_eV": {"r²SCAN+rVV10": 0.01}}, {"quantity": "desorption energy of what leaves", "definition": "The energy of the products apart less that of the path's end. It includes the surface's relaxation afterwards, and no barrier to it was searched for.", "eV": {"r²SCAN+rVV10": 0.55, "HSE06-D3(BJ)": 0.43, "rev-vdW-DF2": 0.42, "RPBE": -0.2, "ωB97M-V": 0.53}, "agreement": "The slab's 4 methods with dispersion agree on the sign, and span 0.13 eV, or 24% of r²SCAN+rVV10's value. RPBE, without dispersion, has the opposite sign to r²SCAN+rVV10.", "zero_point_term_to_add_eV": {"r²SCAN+rVV10": -0.02}}, {"quantity": "reaction energy once the surface has settled", "definition": "The same equation's energy, with the surface after in the lowest form that a separate search found for the ligand on that atom. It was relaxed by DFT, at a cutoff of 570 eV throughout, and no path to it was calculated. This record's doubts don't cover that form.", "eV": {"r²SCAN+rVV10": 0.98, "rev-vdW-DF2": 0.99, "RPBE": 1.18, "HSE06-D3(BJ)": 0.79, "ωB97M-V": 0.84}, "agreement": "The slab's 4 methods with dispersion agree on the sign, and span 0.20 eV, or 20% of r²SCAN+rVV10's value. RPBE, without dispersion, has the same sign as r²SCAN+rVV10."}], "notes": ["Where two minima follow each other on the path, the saddle between them wasn't located. They can differ in conformation or in bonding.", "No rate is given, since the barrier or the vibrations that were calculated don't support one."], "states": {"about": "All of these are r²SCAN+rVV10's, unless a key names another method. An atom's number is its place in the cell, and a bonded neighbour is any atom within about 1.3 times the sum of the covalent radii, which at a saddle can be a mere contact. Energies count from the surface before the step, with any arriving gas far away. An imaginary wavenumber is from DFT's curvature along a direction that the optimiser's model gave, so its size is a lower limit. Stiff vibrations are the harmonic ones above 1300 cm⁻¹, of the atoms around the reacting bonds alone. A slab's gap and edges are those of the whole thin slab at its k-points, surface states and underside included, so they aren't the material's own. Where a molecule has no bound empty level, its LUMO is a state of its box. The dipole is the whole cell's, and is positive where its positive end is on top.", "in_order": [{"state": "the surface before the step", "is": "a minimum", "lengths_Å": {"F120–Al92": 1.84, "F120–Al104": 1.76}, "bonded_neighbours_Å": {"Al92": "F114 1.84, F120 1.84, F107 1.84, O79 1.88, O82 1.88, O76 1.88", "Al104": "F113 1.76, F116 1.76, F120 1.76, O79 1.92, O74 1.92, O73 1.92", "F120": "Al104 1.76, Al92 1.84"}, "bader_charges_e": {"Al92": 2.62, "Al104": 2.62, "F120": -0.89}, "gap_eV": {"r²SCAN+rVV10": 7.71, "HSE06-D3(BJ)": 8.7}, "band_edges_from_the_vacuum_eV": {"r²SCAN+rVV10": {"highest_filled": -9.32, "lowest_empty": -1.61}, "HSE06-D3(BJ)": {"highest_filled": -10.19, "lowest_empty": -1.5}}, "dipole_e_Å": -0.04}, {"state": "the arriving gas", "is": "a molecule of C₂H₃OCl", "lengths_Å": {"C127–Cl129": 1.81}, "stiff_vibrations_per_cm": [1375, 1459, 1459, 1877, 3051, 3125, 3156], "bonded_neighbours_Å": {"C127": "O128 1.18, C130 1.49, Cl129 1.81", "Cl129": "C127 1.81"}, "bader_charges_e": {"C127": 1.24, "Cl129": -0.28}, "homo_lumo_gap_eV": {"r²SCAN+rVV10": 5.43, "HSE06-D3(BJ)": 6.7}}, {"state": "the path's start", "is": "a minimum", "energy_eV": -0.29, "lengths_Å": {"Cl129–Al104": 3.83, "C127–F120": 2.94, "C127–Cl129": 1.82, "F120–Al92": 1.85, "F120–Al104": 1.76}, "stiff_vibrations_per_cm": [1375, 1456, 1458, 1880, 3047, 3127, 3152], "bonded_neighbours_Å": {"Al92": "F120 1.85, F107 1.85, F114 1.85, O82 1.88, O79 1.88, O76 1.88", "Al104": "F113 1.76, F116 1.76, F120 1.76, O74 1.92, O73 1.92, O79 1.93", "F120": "Al104 1.76, Al92 1.85", "C127": "O128 1.18, C130 1.49, Cl129 1.82", "Cl129": "C127 1.82"}, "bader_charges_e": {"Al92": 2.62, "Al104": 2.62, "F120": -0.89, "C127": 1.24, "Cl129": -0.28, "sum over the atoms from the gas": 0.01}, "gap_eV": {"r²SCAN+rVV10": 5.44, "HSE06-D3(BJ)": 6.7}, "dipole_e_Å": 0.05}, {"state": "the saddle", "is": "a saddle", "energy_eV": 1.42, "lengths_Å": {"Cl129–Al104": 2.22, "C127–F120": 2.7, "C127–Cl129": 2.4, "F120–Al92": 1.92, "F120–Al104": 1.7}, "angles_deg": {"C127–Cl129–Al104": 96, "F120–Al104–Cl129": 94, "Cl129–C127–F120": 69, "Al92–F120–C127": 122, "Al104–F120–C127": 100}, "imaginary_wavenumber_per_cm": 83, "stiff_vibrations_per_cm": [1371, 1410, 1427, 2211, 3021, 3111, 3132], "bonded_neighbours_Å": {"Al92": "O79 1.77, O82 1.85, O76 1.86, F114 1.91, F120 1.92, F107 1.94", "Al104": "F113 1.68, F116 1.68, F120 1.70, Cl129 2.22", "F120": "Al104 1.70, Al92 1.92", "C127": "O128 1.13, C130 1.44", "Cl129": "Al104 2.22"}, "bader_charges_e": {"Al92": 2.62, "Al104": 2.61, "F120": -0.91, "C127": 1.26, "Cl129": -0.65}, "gap_eV": {"r²SCAN+rVV10": 3.42, "HSE06-D3(BJ)": 4.73}, "dipole_e_Å": 1.5, "other_bonds_since_the_reactants": "O73–Al104, O74–Al104 and O79–Al104 parted"}, {"state": "intermediate 1", "is": "a minimum", "energy_eV": 1.3, "lengths_Å": {"Cl129–Al104": 2.11, "C127–F120": 3.23, "C127–Cl129": 3.55, "F120–Al92": 1.9, "F120–Al104": 1.71}, "other_bonds_since_the_reactants": "O73–Al104, O74–Al104 and O79–Al104 parted"}, {"state": "the path's end", "is": "a minimum", "energy_eV": 2.15, "lengths_Å": {"Cl129–Al104": 2.06, "C127–F120": 1.43, "C127–Cl129": 3.49, "F120–Al92": 2.93, "F120–Al104": 2.64}, "stiff_vibrations_per_cm": [1386, 1455, 1464, 1961, 3061, 3128, 3174], "bonded_neighbours_Å": {"Al92": "O79 1.75, O76 1.84, O82 1.86, F114 1.87, F107 1.87", "Al104": "F113 1.68, F116 1.70, F122 1.81, Cl129 2.06", "F120": "C127 1.43", "C127": "O128 1.17, F120 1.43, C130 1.48", "Cl129": "Al104 2.06"}, "bader_charges_e": {"Al92": 2.61, "Al104": 2.59, "F120": -0.67, "C127": 1.57, "Cl129": -0.81}, "gap_eV": {"r²SCAN+rVV10": 5.86, "HSE06-D3(BJ)": 7.3}, "dipole_e_Å": 0.63, "other_bonds_since_the_reactants": "Al104–F122 formed, and O73–Al104, O74–Al104, O79–Al104 and Al96–F122 parted"}, {"state": "the surface after the step", "is": "a minimum", "lengths_Å": {"Cl129–Al104": 2.05}, "bonded_neighbours_Å": {"Al92": "O79 1.75, O76 1.82, O82 1.86, F107 1.86, F114 1.86", "Al104": "F113 1.69, F116 1.71, F122 1.78, Cl129 2.05", "Cl129": "Al104 2.05"}, "bader_charges_e": {"Al92": 2.61, "Al104": 2.59, "Cl129": -0.8}, "gap_eV": {"r²SCAN+rVV10": 6.49, "HSE06-D3(BJ)": 7.53}, "band_edges_from_the_vacuum_eV": {"r²SCAN+rVV10": {"highest_filled": -8.23, "lowest_empty": -1.74}, "HSE06-D3(BJ)": {"highest_filled": -9.15, "lowest_empty": -1.62}}, "dipole_e_Å": 0.34, "other_bonds_since_the_reactants": "Al104–F122 formed, and O73–Al104, O74–Al104, O79–Al104 and Al96–F122 parted"}, {"state": "the leaving gas", "is": "a molecule of C₂H₃OF", "lengths_Å": {"C127–F120": 1.37}, "stiff_vibrations_per_cm": [1386, 1463, 1468, 1900, 3058, 3121, 3172], "bonded_neighbours_Å": {"F120": "C127 1.37", "C127": "O128 1.18, F120 1.37, C130 1.49"}, "bader_charges_e": {"F120": -0.66, "C127": 1.67}, "homo_lumo_gap_eV": {"r²SCAN+rVV10": 6.3, "HSE06-D3(BJ)": 7.74}}]}, "structures": {"about": "Positions in Å of the reacting groups and the atoms that hold them, with the vacuum along +z. The minima and saddles are r²SCAN+rVV10's. The slab is periodic in its plane, so two bonded atoms may be printed a cell apart.", "the path's start": "O73 13.69 0.96 10.24; O74 12.85 -1.44 10.24; O76 9.20 2.52 10.24; O79 11.19 0.48 10.24; O82 11.95 3.23 10.24; Al92 10.78 2.08 11.15; Al104 12.58 0.00 11.48; F107 10.65 3.51 12.31; F113 14.10 -0.32 12.30; F114 9.60 1.25 12.31; F116 11.54 -1.15 12.31; F120 12.09 1.47 12.31; F122 12.99 -3.20 12.31; C127 12.44 2.06 15.16; O128 13.32 2.80 14.92; Cl129 12.76 0.27 15.30; C130 11.00 2.36 15.39; H131 10.71 2.01 16.39; H132 10.83 3.43 15.30; H133 10.39 1.82 14.67", "the saddle": "O73 13.73 1.00 10.23; O74 12.86 -1.50 10.23; O76 9.19 2.53 10.24; O79 11.13 0.50 10.23; O82 11.96 3.24 10.23; Al92 10.80 2.05 11.03; Al104 12.58 0.00 12.64; F107 10.66 3.51 12.30; F113 14.19 -0.41 12.40; F114 9.63 1.26 12.32; F116 11.42 -1.19 12.39; F120 12.12 1.61 12.35; F122 12.97 -3.18 12.31; C127 12.00 2.54 14.89; O128 12.98 3.08 14.84; Cl129 12.48 0.18 14.85; C130 10.56 2.48 15.03; H131 10.33 1.97 15.96; H132 10.20 3.52 15.02; H133 10.14 1.93 14.19", "the path's end": "O73 13.74 1.00 10.22; O74 12.88 -1.54 10.20; O76 9.17 2.53 10.23; O79 11.13 0.50 10.21; O82 11.97 3.20 10.23; Al92 10.76 2.01 10.99; Al104 13.05 -1.42 13.19; F107 10.82 3.32 12.33; F113 14.23 -0.51 12.42; F114 9.65 1.23 12.27; F116 11.56 -1.24 12.37; F120 12.29 1.11 13.32; F122 13.15 -3.08 12.48; C127 12.31 1.83 14.56; O128 13.32 2.32 14.89; Cl129 13.08 -1.51 15.25; C130 10.97 1.77 15.18; H131 11.01 2.21 16.17; H132 10.27 2.31 14.54; H133 10.63 0.73 15.22"}, "notes_on_the_results": {"doubts": ["By the surface after the step, Al104 has lost 3 further bonds and risen 1.8 Å. So this path also pulls that atom from its site, and says little about the step at a more open one.", "The last saddle leads only to intermediate 1, which lacks C127–F120. No path was converged from there to the path's end, so a higher saddle may follow.", "This path leaves the surface 1.72 eV above its lowest form, so its reaction energy, and any rise to its products, overstate what the exchange has to cost."]}, "run_times": ["search for a molecule's low forms with the learned potential OrbMol-v2, 2 runs (7 atoms): 13 to 15 s each on 8 vCPUs (AMD EPYC).", "search for the step's paths with the learned potential PET-MAD and D3(BJ) (133 atoms): 7,177 s on 16 vCPUs (AMD EPYC).", "r²SCAN+rVV10 relaxation, with the learned potential PET-MAD choosing the steps, 7 runs (126 to 133 atoms): 31 to 241 s each on 16 vCPUs (AMD EPYC, AMD EPYC 9755, Intel Xeon).", "r²SCAN+rVV10 single point, with a search for lower electronic states, 11 runs (126 to 133 atoms): 44 to 120 s each on 16 vCPUs (AMD EPYC, AMD EPYC 9755, Intel Xeon, Intel Xeon 6975P-C).", "r²SCAN+rVV10 relaxation of a molecule in the DFT code, with the learned potential PET-MAD choosing the steps, 3 runs (7 atoms): 22 to 27 s each on 8 vCPUs (AMD EPYC, Intel Xeon).", "r²SCAN+rVV10 single point of a molecule in the DFT code, with a search for lower electronic states, 5 runs (7 atoms): 30 to 62 s each on 8 vCPUs (AMD EPYC 9755, Intel Xeon).", "r²SCAN+rVV10 search for saddles and their ends in the DFT code, with the learned potential PET-MAD choosing the steps (133 atoms): 3,239 s on 16 vCPUs (Intel Xeon).", "rev-vdW-DF2 single point of a molecule in the DFT code, with a search for lower electronic states, 4 runs (7 atoms): 23 to 40 s each on 8 vCPUs (AMD EPYC, AMD EPYC 9755, Intel Xeon).", "RPBE single point of a molecule in the DFT code, with a search for lower electronic states, 4 runs (7 atoms): 14 to 24 s each on 8 vCPUs (AMD EPYC, AMD EPYC 9755, Intel Xeon).", "HSE06-D3(BJ) single point of a molecule in the DFT code, with a search for lower electronic states, 4 runs (7 atoms): 25 to 56 s each on 8 vCPUs (AMD EPYC, AMD EPYC 9755, Intel Xeon).", "ωB97M-V single point of a molecule in the DFT code, with a search for lower electronic states, 2 runs (7 atoms): 91 to 201 s each on 8 vCPUs (AMD EPYC 9755, Intel Xeon).", "rev-vdW-DF2 single point, with a search for lower electronic states, 2 runs (126 atoms): 33 to 46 s each on 16 vCPUs (AMD EPYC).", "RPBE single point, with a search for lower electronic states, 2 runs (126 atoms): 21 to 27 s each on 16 vCPUs (AMD EPYC).", "HSE06-D3(BJ) single point, with a search for lower electronic states, 2 runs (126 atoms): 12 to 15 s each on one H200.", "ωB97M-V single point, with a search for lower electronic states, 2 runs (126 atoms): 25 to 28 s each on one H200.", "rev-vdW-DF2 single points on 4 structures in the DFT code, with a search for lower electronic states (133 atoms): 178 s on 16 vCPUs (AMD EPYC).", "RPBE single points on 4 structures in the DFT code, with a search for lower electronic states (133 atoms): 112 s on 16 vCPUs (AMD EPYC).", "HSE06-D3(BJ) single points on 4 structures in the DFT code, with a search for lower electronic states (133 atoms): 86 s on one H100.", "ωB97M-V single points on 4 structures in the DFT code, with a search for lower electronic states (133 atoms): 120 s on one H100.", "r²SCAN+rVV10 force constants by finite differences in the DFT code, 5 runs (126 to 133 atoms): 620 to 1,777 s each on 16 vCPUs (AMD EPYC, Intel Xeon).", "r²SCAN+rVV10 force constants by finite differences in the DFT code, 2 runs (7 atoms): 199 to 231 s each on 8 vCPUs (Intel Xeon).", "search for bound states with the learned potential PET-MAD and D3(BJ) (133 atoms): 453 s on 16 vCPUs (AMD EPYC).", "search for low forms with the learned potential PET-MAD and D3(BJ) (126 atoms): 1,350 s on 16 vCPUs (AMD EPYC).", "r²SCAN+rVV10 relaxation of a molecule in the DFT code, with the learned potential OrbMol-v2 choosing the steps, 2 runs (7 atoms): 31 to 32 s each on 16 vCPUs (AMD EPYC, Intel Xeon).", "a run of the DFT code that needed more memory, 2 runs (7 atoms): 45 to 50 s each on 8 vCPUs (AMD EPYC).", "ωB97M-V single point of a molecule in the DFT code, with a search for lower electronic states, 2 runs (7 atoms): 120 to 177 s each on 16 vCPUs (AMD EPYC 9755)."]}